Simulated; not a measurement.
{"material": "MgB₂ on InP(001)", "family": "metallic compounds on III–V and II–VI semiconductors", "design": {"semiconductor": "InP", "face": "(001)", "contact": "MgB2"}, "name": "MgB₂ on InP(001)", "semiconductor": "InP", "semiconductor_face": "(001)", "contact": "MgB2", "contact_structure": "relaxed from COD 1000026", "contact_space_group": "P6/mmm", "spin": "none, so any magnetic order is left out", "terminating_element": null, "segregated_element": null, "method": "Periodic cells of alternating semiconductor and contact, each with two interfaces and its own orientation of the contact, which takes the strain. The learned potential PET-MAD chose each cell's endings and arrangement. Our DFT code then relaxed all but the semiconductor's middle in r²SCAN (PAW, 480 eV). A barrier joins r²SCAN's Fermi level to the bulk's HSE06 band edges through the electrostatic potential in that middle, with spin–orbit coupling in the valence edge. It and the interface energy are means of the cell's two interfaces. The interface energy is against the bulk semiconductor and the strained contact, whose strain energy is the learned potential's, at the chemical potentials given, which are in the middle of any range that is left free, and against the pure element for any added atoms. That with no reservoir has each cell at the potentials that favour it least, of those that the two crystals allow. A relaxation has settled once its forces are under 0.12 eV/Å and the next step promises under 0.03 eV, or once they are under 0.35 eV/Å and two steps have gained under 0.03 eV.", "check_against_measurements": {"summary": "This method failed its comparison with measurements on such contacts. Against 47 published barriers of cleanly laid contacts on III–V crystals, nearly all pure metals and two on an antimony-covered face, it was 0.30 eV off (root mean square), and 0.19 eV too low on average. The difference between two contacts on one crystal was 0.22 eV off, which is worse than the 0.17 eV of predicting none, though the difference between two semiconductors under one metal did beat that. These compounds, the ordered alloys and interface energies are unchecked. So these values are this method's, and aren't known to be a real contact's.", "properties": {}}, "notes": ["every interface is clean and at 0 K; the search lets the outer 3 to 4 Å of each crystal mix, which for a reactive metal can take up most or all of the contact, as that may be only 11 Å thick", "the search is short and can miss the lowest arrangement, and the barriers have no image lowering or band bending", "the k-mesh is shifted to leave out the zone's centre, so states at a band's very edge aren't sampled; a negative barrier means that the Fermi level lies in the band, and its size is rough", "VASP supplied the band edges' small steps from the k-mesh to the true extrema, and the spin–orbit shift"], "caution": "Some of these results are doubtful; see the notes after them.", "electron_barrier_eV": 0.08, "hole_barrier_eV": 1.25, "hse06_band_gap_eV": 1.34, "interface_energy_J_per_m2": 0.93, "interface_energy_with_no_reservoir_J_per_m2": 1.31, "values_are": "means over the cells", "cells_without_a_result": 0, "barrier_standard_error_eV": 0.15, "barrier_standard_error_is": "from these cells' scatter", "chemical_potentials_against_the_elements_eV": {"In": -0.38, "P": -0.38, "Mg": -0.27, "B": -0.14}, "cells": [{"contact_face": "(0001)", "contact_strains_percent": [7.0, -0.1], "area_angstrom2": 104.6, "formula": "B96In48Mg62P54", "electron_barrier_eV": -0.36, "hole_barrier_eV": 1.7, "interface_energy_J_per_m2": 0.29, "k_mesh": [4, 2, 1], "largest_force_eV_per_angstrom": 0.111, "relaxation_settled": true, "thickest_mixed_layer_angstrom": 1.3, "contact_atoms": 158, "contact_atoms_over_3.6_angstrom_from_the_semiconductors": 129, "structure_from_the_learned_potential": {"lattice_angstrom": [[4.174, 8.349, 0.0], [-8.349, 8.349, 0.0], [3.86, -0.704, 41.321]], "species": ["B", "B", "B", "B", "B", "B", "B", "B", "B", "B", "B", "B", "B", "B", "B", "B", "B", "B", "B", "B", "B", "B", "B", "B", "Mg", "Mg", "Mg", "Mg", "Mg", "Mg", "Mg", "Mg", "Mg", "Mg", "Mg", "Mg", "P", "P", "P", "P", "P", "P", "Mg", "In", "In", "In", "In", "In", "In", "P", "P", "P", "P", "P", "P", "In", "In", "In", "In", "In", "In", "P", "P", "P", "P", "P", "P", "In", "In", "In", "In", "In", "In", "P", "P", "P", "P", "P", "P", "In", "In", "In", "In", "In", "In", "P", "P", "P", "P", "P", "P", "In", "In", "In", "In", "In", "In", "P", "P", "P", "P", "P", "P", "In", "In", "In", "In", "In", "In", "P", "P", "P", "P", "P", "P", "In", "In", "In", "In", "In", "In", "P", "P", "P", "P", "P", "P", "In", "In", "In", "In", "In", "In", "Mg", "P", "P", "P", "P", "P", "P", "Mg", "Mg", "Mg", "Mg", "Mg", "Mg", "Mg", "Mg", "Mg", "Mg", "Mg", "Mg", "B", "B", "B", "B", "B", "B", "B", "B", "B", "B", "B", "B", "B", "B", "B", "B", "B", "B", "B", "B", "B", "B", "B", "B", "Mg", "Mg", "Mg", "Mg", "Mg", "Mg", "Mg", "Mg", "Mg", "Mg", "Mg", "Mg", "B", "B", "B", "B", "B", "B", "B", "B", "B", "B", "B", "B", "B", "B", "B", "B", "B", "B", "B", "B", "B", "B", "B", "B", "Mg", "Mg", "Mg", "Mg", "Mg", "Mg", "Mg", "Mg", "Mg", "Mg", "Mg", "Mg", "B", "B", "B", "B", "B", "B", "B", "B", "B", "B", "B", "B", "B", "B", "B", "B", "B", "B", "B", "B", "B", "B", "B", "B", "Mg", "Mg", "Mg", "Mg", "Mg", "Mg", "Mg", "Mg", "Mg", "Mg", "Mg", "Mg"], "cartesian_positions_angstrom": [[-4.23, 11.481, -15.516], [-3.971, 7.737, -15.518], [0.543, 10.578, -15.502], [-3.881, 5.902, -15.503], [-0.761, 5.9, -15.497], [0.638, 8.722, -15.496], [-0.855, 7.761, -15.494], [3.75, 8.736, -15.482], [-4.328, 13.319, -15.481], [-0.514, 2.228, -15.473], [-5.626, 8.69, -15.483], [-5.714, 10.568, -15.478], [-2.59, 10.574, -15.476], [-7.112, 7.777, -15.475], [-2.842, 14.242, -15.466], [-2.491, 8.666, -15.467], [0.887, 4.981, -15.456], [2.369, 5.891, -15.45], [-1.102, 11.492, -15.449], [2.27, 7.816, -15.447], [0.984, 3.15, -15.438], [-1.2, 13.323, -15.437], [-2.249, 4.987, -15.405], [-2.148, 3.146, -15.393], [-4.462, 15.227, -14.007], [-4.093, 9.546, -13.987], [-0.96, 9.604, -13.979], [0.741, 6.883, -13.979], [-7.25, 9.631, -13.956], [-5.482, 6.843, -13.946], [-2.353, 6.804, -13.835], [-5.744, 12.381, -13.809], [2.11, 9.698, -13.8], [-2.812, 12.391, -13.8], [-0.555, 4.074, -13.731], [-3.82, 4.089, -13.694], [-4.116, 6.135, -11.96], [-4.143, 10.837, -11.946], [0.092, 10.505, -11.938], [-0.147, 5.947, -11.908], [-0.042, 2.136, -11.848], [-4.164, 14.37, -11.74], [-4.178, 16.621, -10.714], [-2.044, 10.494, -10.468], [1.908, 6.076, -10.416], [-6.152, 10.586, -10.398], [-1.923, 14.446, -10.366], [-2.129, 6.263, -10.351], [-2.186, 2.193, -10.293], [-6.272, 8.35, -9.002], [2.11, 8.298, -8.968], [-2.098, 8.396, -8.969], [-2.037, 12.461, -8.826], [-2.108, 4.22, -8.81], [2.066, 4.163, -8.777], [0.008, -0.015, -7.365], [-0.029, 4.166, -7.334], [-0.033, 8.35, -7.427], [0.003, 12.519, -7.316], [-4.154, 8.367, -7.423], [-4.146, 12.526, -7.379], [-0.003, 2.064, -5.913], [0.003, 6.281, -5.928], [0.01, 10.406, -5.916], [-4.18, 6.293, -5.926], [-4.18, 10.43, -5.929], [-4.167, 14.606, -5.918], [-6.262, 6.262, -4.428], [-6.262, 10.436, -4.428], [2.087, 6.262, -4.428], [-2.087, 2.087, -4.428], [-2.087, 6.262, -4.428], [-2.087, 10.436, -4.428], [-6.262, 8.349, -2.952], [2.087, 4.174, -2.952], [2.087, 8.349, -2.952], [-2.087, 4.174, -2.952], [-2.087, 8.349, -2.952], [-2.087, 12.524, -2.952], [0.0, 12.524, -1.476], [-4.174, 8.349, -1.476], [-4.174, 12.524, -1.476], [0.0, 0.0, -1.476], [0.0, 4.174, -1.476], [0.0, 8.349, -1.476], [-4.174, 6.262, 0.0], [-4.174, 10.436, 0.0], [-4.174, 14.611, 0.0], [0.0, 2.087, 0.0], [0.0, 6.262, 0.0], [0.0, 10.436, 0.0], [-2.087, 2.087, 1.476], [-2.087, 6.262, 1.476], [-2.087, 10.436, 1.476], [-2.087, 14.611, 1.476], [-6.262, 10.436, 1.476], [2.087, 6.262, 1.476], [-2.087, 4.174, 2.952], [-2.087, 8.349, 2.952], [-2.087, 12.524, 2.952], [-6.262, 8.349, 2.952], [2.087, 4.174, 2.952], [2.087, 8.349, 2.952], [0.0, 0.0, 4.428], [0.0, 4.174, 4.428], [0.0, 8.349, 4.428], [-4.174, 4.174, 4.428], [-4.174, 8.349, 4.428], [-4.174, 12.524, 4.428], [0.006, 2.084, 5.906], [0.001, 6.259, 5.951], [-0.012, 10.44, 5.904], [-4.155, 6.246, 5.926], [-4.174, 10.437, 5.917], [-4.182, 14.625, 5.931], [-2.077, 14.617, 7.359], [-6.266, 10.429, 7.372], [2.09, 6.252, 7.41], [-2.093, 2.09, 7.314], [-2.087, 6.262, 7.414], [-2.085, 10.461, 7.377], [-2.136, 8.382, 8.857], [-6.208, 12.49, 8.871], [-6.208, 8.342, 8.859], [-2.116, 12.553, 8.864], [2.06, 8.414, 8.937], [-2.06, 4.102, 8.96], [-4.063, 16.481, 10.324], [-4.276, 4.397, 10.368], [-0.143, 8.251, 10.383], [-4.153, 12.516, 10.41], [0.151, 4.253, 10.405], [-4.175, 8.432, 10.411], [2.09, 10.422, 10.685], [-4.593, 14.562, 11.823], [-3.842, 6.379, 11.847], [-0.109, 10.55, 11.863], [0.112, 1.906, 11.881], [-0.056, 6.255, 11.913], [-4.088, 10.483, 11.996], [-1.786, 6.169, 13.717], [1.627, 6.167, 13.734], [-2.032, 11.56, 13.754], [-6.523, 9.053, 13.828], [2.936, 8.984, 13.88], [-0.236, 8.904, 13.901], [-3.419, 8.916, 13.915], [-3.085, 3.322, 13.914], [-5.122, 11.711, 13.949], [0.069, 3.404, 13.946], [-4.847, 6.153, 14.016], [-3.683, 14.496, 14.036], [-1.537, 4.332, 15.418], [1.366, 7.986, 15.42], [-1.772, 7.974, 15.422], [1.599, 4.335, 15.436], [-0.498, 12.616, 15.454], [-0.132, 7.059, 15.448], [-0.038, 5.257, 15.45], [-1.878, 9.861, 15.469], [-8.03, 8.035, 15.476], [-3.177, 5.217, 15.467], [-2.123, 13.516, 15.479], [-6.398, 7.127, 15.486], [1.263, 9.862, 15.472], [3.004, 7.094, 15.48], [-1.434, 2.436, 15.479], [-4.915, 8.03, 15.49], [-6.648, 10.791, 15.489], [-3.603, 12.614, 15.491], [-5.254, 13.577, 15.494], [-3.267, 7.076, 15.496], [-0.399, 10.771, 15.505], [0.221, 1.531, 15.52], [-5.004, 9.868, 15.525], [-3.514, 10.778, 15.534], [0.088, 3.38, 17.221], [-6.526, 8.949, 17.249], [-4.784, 6.15, 17.229], [-3.04, 3.369, 17.219], [2.866, 8.938, 17.226], [-3.738, 14.504, 17.233], [-1.996, 11.705, 17.243], [-0.263, 8.929, 17.214], [1.479, 6.158, 17.218], [-5.132, 11.718, 17.242], [-3.388, 8.936, 17.239], [-1.653, 6.154, 17.214], [1.607, 4.298, 18.928], [-5.002, 9.864, 18.945], [-3.263, 7.082, 18.926], [-1.524, 4.298, 18.919], [0.214, 1.517, 18.934], [-6.394, 7.083, 18.93], [-0.479, 12.647, 18.926], [1.259, 9.864, 18.923], [2.998, 7.083, 18.924], [-3.61, 12.646, 18.936], [-1.87, 9.862, 18.935], [-0.133, 7.083, 18.918], [-6.647, 10.79, 18.941], [-4.907, 8.006, 18.936], [-3.167, 5.221, 18.921], [-1.428, 2.44, 18.926], [-3.864, 16.355, 18.934], [-2.123, 13.569, 18.929], [-0.382, 10.786, 18.928], [1.355, 8.006, 18.921], [-5.254, 13.57, 18.928], [-3.515, 10.788, 18.944], [-1.775, 8.006, 18.925], [-0.036, 5.222, 18.92], [0.091, 3.369, 20.666], [-6.518, 8.932, 20.674], [-4.78, 6.15, 20.669], [-3.038, 3.37, 20.662], [2.873, 8.932, 20.666], [-3.733, 14.5, 20.67], [-1.995, 11.718, 20.67], [-0.255, 8.932, 20.662], [1.484, 6.151, 20.661], [-5.127, 11.718, 20.674], [-3.386, 8.932, 20.672], [-1.65, 6.15, 20.661], [1.612, 4.292, 22.396], [-4.997, 9.862, 22.402], [-3.26, 7.078, 22.401], [-1.519, 4.292, 22.391], [0.22, 1.513, 22.399], [-6.39, 7.079, 22.404], [-0.476, 12.642, 22.393], [1.265, 9.862, 22.392], [3.003, 7.078, 22.396], [-3.607, 12.641, 22.403], [-1.866, 9.861, 22.395], [-0.128, 7.077, 22.389], [-6.64, 10.787, 22.401], [-4.902, 8.001, 22.404], [-3.164, 5.217, 22.396], [-1.422, 2.437, 22.395], [-3.858, 16.349, 22.4], [-2.119, 13.566, 22.404], [-0.378, 10.785, 22.39], [1.361, 7.999, 22.394], [-5.249, 13.565, 22.4], [-3.51, 10.786, 22.4], [-1.771, 8.0, 22.396], [-0.032, 5.216, 22.39], [0.1, 3.365, 24.114], [-6.516, 8.945, 24.103], [-4.779, 6.143, 24.106], [-3.03, 3.364, 24.099], [2.877, 8.934, 24.1], [-3.732, 14.494, 24.105], [-1.992, 11.71, 24.104], [-0.248, 8.927, 24.091], [1.489, 6.132, 24.092], [-5.128, 11.71, 24.12], [-3.385, 8.939, 24.101], [-1.643, 6.134, 24.093]]}, "structure_relaxed_in_r2scan": {"lattice_angstrom": [[4.174, 8.349, 0.0], [-8.349, 8.349, 0.0], [3.856, -0.694, 41.357]], "species": ["B", "B", "B", "B", "B", "B", "B", "B", "B", "B", "B", "B", "B", "B", "B", "B", "B", "B", "B", "B", "B", "B", "B", "B", "Mg", "Mg", "Mg", "Mg", "Mg", "Mg", "Mg", "Mg", "Mg", "Mg", "Mg", "Mg", "P", "P", "P", "P", "P", "P", "Mg", "In", "In", "In", "In", "In", "In", "P", "P", "P", "P", "P", "P", "In", "In", "In", "In", "In", "In", "P", "P", "P", "P", "P", "P", "In", "In", "In", "In", "In", "In", "P", "P", "P", "P", "P", "P", "In", "In", "In", "In", "In", "In", "P", "P", "P", "P", "P", "P", "In", "In", "In", "In", "In", "In", "P", "P", "P", "P", "P", "P", "In", "In", "In", "In", "In", "In", "P", "P", "P", "P", "P", "P", "In", "In", "In", "In", "In", "In", "P", "P", "P", "P", "P", "P", "In", "In", "In", "In", "In", "In", "Mg", "P", "P", "P", "P", "P", "P", "Mg", "Mg", "Mg", "Mg", "Mg", "Mg", "Mg", "Mg", "Mg", "Mg", "Mg", "Mg", "B", "B", "B", "B", "B", "B", "B", "B", "B", "B", "B", "B", "B", "B", "B", "B", "B", "B", "B", "B", "B", "B", "B", "B", "Mg", "Mg", "Mg", "Mg", "Mg", "Mg", "Mg", "Mg", "Mg", "Mg", "Mg", "Mg", "B", "B", "B", "B", "B", "B", "B", "B", "B", "B", "B", "B", "B", "B", "B", "B", "B", "B", "B", "B", "B", "B", "B", "B", "Mg", "Mg", "Mg", "Mg", "Mg", "Mg", "Mg", "Mg", "Mg", "Mg", "Mg", "Mg", "B", "B", "B", "B", "B", "B", "B", "B", "B", "B", "B", "B", "B", "B", "B", "B", "B", "B", "B", "B", "B", "B", "B", "B", "Mg", "Mg", "Mg", "Mg", "Mg", "Mg", "Mg", "Mg", "Mg", "Mg", "Mg", "Mg"], "cartesian_positions_angstrom": [[-4.232, 11.473, -15.509], [-3.978, 7.749, -15.501], [0.535, 10.58, -15.485], [-3.887, 5.893, -15.494], [-0.761, 5.895, -15.479], [0.629, 8.711, -15.479], [-0.854, 7.767, -15.48], [3.748, 8.724, -15.467], [-4.331, 13.325, -15.483], [-0.515, 2.226, -15.465], [-5.628, 8.684, -15.473], [-5.719, 10.563, -15.475], [-2.597, 10.571, -15.475], [-7.115, 7.777, -15.462], [-2.846, 14.242, -15.461], [-2.498, 8.669, -15.463], [0.88, 4.985, -15.454], [2.367, 5.893, -15.453], [-1.104, 11.484, -15.45], [2.27, 7.805, -15.44], [0.976, 3.142, -15.448], [-1.201, 13.325, -15.448], [-2.251, 4.986, -15.419], [-2.153, 3.142, -15.41], [-4.459, 15.208, -14.008], [-4.103, 9.568, -13.993], [-0.962, 9.612, -13.987], [0.734, 6.874, -13.983], [-7.267, 9.644, -13.971], [-5.475, 6.827, -13.965], [-2.376, 6.806, -13.88], [-5.765, 12.374, -13.865], [2.112, 9.694, -13.852], [-2.808, 12.39, -13.844], [-0.563, 4.072, -13.771], [-3.823, 4.085, -13.735], [-4.121, 6.124, -11.955], [-4.13, 10.85, -11.927], [0.095, 10.516, -11.934], [-0.131, 5.931, -11.894], [-0.027, 2.154, -11.835], [-4.173, 14.384, -11.715], [-4.181, 16.64, -10.737], [-2.038, 10.481, -10.478], [1.916, 6.083, -10.41], [-6.142, 10.588, -10.405], [-1.932, 14.443, -10.372], [-2.121, 6.277, -10.375], [-2.179, 2.21, -10.304], [-6.272, 8.349, -8.977], [2.11, 8.315, -8.942], [-2.094, 8.393, -8.938], [-2.045, 12.457, -8.81], [-2.103, 4.237, -8.797], [2.075, 4.163, -8.754], [0.012, -0.012, -7.377], [-0.024, 4.166, -7.344], [-0.024, 8.351, -7.432], [0.004, 12.519, -7.33], [-4.159, 8.362, -7.431], [-4.143, 12.525, -7.38], [-0.005, 2.069, -5.894], [0.001, 6.281, -5.908], [0.008, 10.41, -5.897], [-4.179, 6.29, -5.906], [-4.178, 10.428, -5.908], [-4.167, 14.608, -5.898], [-6.262, 6.262, -4.428], [-6.262, 10.436, -4.428], [2.087, 6.262, -4.428], [-2.087, 2.087, -4.428], [-2.087, 6.262, -4.428], [-2.087, 10.436, -4.428], [-6.262, 8.349, -2.952], [2.087, 4.174, -2.952], [2.087, 8.349, -2.952], [-2.087, 4.174, -2.952], [-2.087, 8.349, -2.952], [-2.087, 12.524, -2.952], [0.0, 12.524, -1.476], [-4.174, 8.349, -1.476], [-4.174, 12.524, -1.476], [0.0, 0.0, -1.476], [0.0, 4.174, -1.476], [0.0, 8.349, -1.476], [-4.174, 6.262, 0.0], [-4.174, 10.436, 0.0], [-4.174, 14.611, 0.0], [0.0, 2.087, 0.0], [0.0, 6.262, 0.0], [0.0, 10.436, 0.0], [-2.087, 2.087, 1.476], [-2.087, 6.262, 1.476], [-2.087, 10.436, 1.476], [-2.087, 14.611, 1.476], [-6.262, 10.436, 1.476], [2.087, 6.262, 1.476], [-2.087, 4.174, 2.952], [-2.087, 8.349, 2.952], [-2.087, 12.524, 2.952], [-6.262, 8.349, 2.952], [2.087, 4.174, 2.952], [2.087, 8.349, 2.952], [0.0, 0.0, 4.428], [0.0, 4.174, 4.428], [0.0, 8.349, 4.428], [-4.174, 4.174, 4.428], [-4.174, 8.349, 4.428], [-4.174, 12.524, 4.428], [0.005, 2.085, 5.886], [0.004, 6.261, 5.929], [-0.01, 10.441, 5.884], [-4.15, 6.25, 5.902], [-4.173, 10.438, 5.896], [-4.18, 14.624, 5.908], [-2.072, 14.618, 7.36], [-6.268, 10.43, 7.371], [2.095, 6.259, 7.416], [-2.092, 2.091, 7.324], [-2.083, 6.253, 7.423], [-2.082, 10.455, 7.378], [-2.138, 8.377, 8.833], [-6.191, 12.494, 8.842], [-6.196, 8.345, 8.835], [-2.114, 12.549, 8.834], [2.076, 8.408, 8.909], [-2.058, 4.109, 8.932], [-4.041, 16.482, 10.333], [-4.282, 4.382, 10.367], [-0.135, 8.251, 10.368], [-4.139, 12.518, 10.418], [0.167, 4.246, 10.398], [-4.17, 8.426, 10.426], [2.104, 10.423, 10.682], [-4.628, 14.565, 11.793], [-3.823, 6.359, 11.822], [-0.088, 10.528, 11.85], [0.118, 1.929, 11.864], [-0.054, 6.254, 11.899], [-4.058, 10.487, 11.977], [-1.755, 6.166, 13.757], [1.586, 6.164, 13.784], [-2.02, 11.577, 13.798], [-6.534, 9.029, 13.879], [2.927, 8.984, 13.903], [-0.247, 8.928, 13.94], [-3.423, 8.938, 13.943], [-3.082, 3.316, 13.93], [-5.113, 11.689, 13.953], [0.082, 3.372, 13.977], [-4.831, 6.151, 14.004], [-3.692, 14.498, 14.013], [-1.531, 4.317, 15.409], [1.36, 7.991, 15.414], [-1.782, 7.982, 15.424], [1.612, 4.317, 15.429], [-0.492, 12.616, 15.441], [-0.126, 7.053, 15.429], [-0.045, 5.253, 15.424], [-1.875, 9.854, 15.469], [-8.037, 8.026, 15.464], [-3.178, 5.217, 15.442], [-2.125, 13.528, 15.454], [-6.396, 7.107, 15.471], [1.267, 9.855, 15.462], [3.006, 7.084, 15.455], [-1.435, 2.436, 15.467], [-4.919, 8.018, 15.471], [-6.647, 10.792, 15.484], [-3.599, 12.617, 15.466], [-5.257, 13.579, 15.46], [-3.263, 7.067, 15.468], [-0.402, 10.777, 15.485], [0.22, 1.522, 15.505], [-5.003, 9.864, 15.508], [-3.516, 10.78, 15.512], [0.09, 3.374, 17.223], [-6.524, 8.944, 17.245], [-4.776, 6.144, 17.23], [-3.044, 3.365, 17.22], [2.873, 8.933, 17.229], [-3.741, 14.5, 17.234], [-1.993, 11.698, 17.234], [-0.26, 8.926, 17.215], [1.476, 6.155, 17.206], [-5.122, 11.713, 17.24], [-3.391, 8.932, 17.237], [-1.646, 6.148, 17.204], [1.62, 4.275, 18.924], [-4.989, 9.838, 18.942], [-3.248, 7.055, 18.928], [-1.511, 4.273, 18.92], [0.228, 1.491, 18.934], [-6.381, 7.058, 18.926], [-0.465, 12.62, 18.926], [1.271, 9.84, 18.924], [3.011, 7.056, 18.926], [-3.596, 12.62, 18.935], [-1.858, 9.837, 18.934], [-0.119, 7.055, 18.915], [-6.658, 10.81, 18.936], [-4.917, 8.026, 18.935], [-3.178, 5.24, 18.922], [-1.439, 2.46, 18.927], [-3.874, 16.375, 18.934], [-2.134, 13.588, 18.923], [-0.392, 10.806, 18.926], [1.344, 8.024, 18.924], [-5.267, 13.592, 18.925], [-3.524, 10.807, 18.942], [-1.785, 8.023, 18.927], [-0.047, 5.243, 18.915], [0.092, 3.364, 20.672], [-6.518, 8.933, 20.678], [-4.775, 6.145, 20.675], [-3.039, 3.365, 20.669], [2.877, 8.931, 20.671], [-3.736, 14.499, 20.675], [-1.993, 11.71, 20.674], [-0.255, 8.932, 20.671], [1.484, 6.148, 20.667], [-5.123, 11.711, 20.678], [-3.389, 8.934, 20.678], [-1.645, 6.145, 20.669], [1.624, 4.269, 22.417], [-4.99, 9.841, 22.423], [-3.248, 7.054, 22.425], [-1.506, 4.268, 22.411], [0.231, 1.489, 22.419], [-6.378, 7.056, 22.426], [-0.464, 12.619, 22.412], [1.275, 9.837, 22.416], [3.014, 7.056, 22.414], [-3.597, 12.618, 22.421], [-1.856, 9.838, 22.417], [-0.114, 7.051, 22.409], [-6.652, 10.807, 22.423], [-4.918, 8.024, 22.425], [-3.176, 5.237, 22.416], [-1.434, 2.458, 22.416], [-3.873, 16.373, 22.415], [-2.131, 13.587, 22.422], [-0.392, 10.805, 22.409], [1.349, 8.02, 22.413], [-5.262, 13.585, 22.417], [-3.525, 10.808, 22.421], [-1.784, 8.022, 22.42], [-0.042, 5.238, 22.408], [0.095, 3.365, 24.139], [-6.522, 8.951, 24.13], [-4.775, 6.144, 24.118], [-3.036, 3.362, 24.117], [2.883, 8.934, 24.118], [-3.742, 14.497, 24.12], [-1.993, 11.71, 24.12], [-0.252, 8.928, 24.108], [1.486, 6.131, 24.12], [-5.127, 11.713, 24.142], [-3.397, 8.944, 24.119], [-1.634, 6.13, 24.112]]}}, {"contact_face": "(10-11)", "contact_strains_percent": [0.6, -3.8], "area_angstrom2": 52.3, "formula": "B45In24Mg26P28", "electron_barrier_eV": 0.17, "hole_barrier_eV": 1.17, "interface_energy_J_per_m2": 1.02, "rough_electron_barriers_at_the_semiconductors_upper_and_lower_faces_from_the_field_in_its_middle_eV": [0.22, 0.11], "k_mesh": [6, 4, 1], "largest_force_eV_per_angstrom": 0.107, "relaxation_settled": true, "thickest_mixed_layer_angstrom": 1.8, "contact_atoms": 71, "contact_atoms_over_3.6_angstrom_from_the_semiconductors": 39, "structure_from_the_learned_potential": {"lattice_angstrom": [[4.174, 4.174, 0.0], [-8.349, 4.174, 0.0], [-0.848, 2.607, 38.161]], "species": ["B", "B", "B", "B", "Mg", "Mg", "Mg", "Mg", "B", "B", "B", "B", "B", "B", "B", "B", "Mg", "Mg", "Mg", "Mg", "B", "B", "P", "P", "P", "Mg", "In", "In", "In", "P", "P", "P", "In", "In", "In", "P", "P", "P", "In", "In", "In", "P", "P", "P", "In", "In", "In", "P", "P", "P", "In", "In", "In", "P", "P", "P", "In", "In", "In", "P", "P", "P", "In", "In", "In", "P", "P", "P", "In", "In", "In", "Mg", "P", "P", "P", "P", "B", "B", "B", "Mg", "Mg", "Mg", "Mg", "B", "B", "B", "B", "B", "B", "B", "B", "Mg", "Mg", "Mg", "Mg", "B", "B", "B", "B", "B", "B", "B", "B", "Mg", "Mg", "Mg", "Mg", "B", "B", "B", "B", "B", "B", "B", "B", "Mg", "Mg", "Mg", "Mg", "B", "B", "B", "B"], "cartesian_positions_angstrom": [[-2.109, 6.438, -15.918], [-0.004, 2.275, -15.912], [2.09, 4.355, -15.906], [-4.194, 4.349, -15.906], [-0.348, 4.688, -15.615], [-6.596, 4.698, -15.618], [-2.428, 2.588, -15.605], [-4.517, 6.769, -15.589], [-0.652, 0.85, -15.208], [-2.768, 5.005, -15.202], [-4.862, 2.921, -15.202], [1.415, 2.938, -15.185], [-2.05, 4.201, -13.829], [-4.08, 2.202, -13.826], [2.199, 2.279, -13.787], [0.042, 0.098, -13.777], [-2.35, 6.659, -13.505], [1.862, 4.614, -13.464], [-0.285, 2.495, -13.464], [-4.344, 4.513, -13.397], [-2.702, 2.829, -13.181], [-4.792, 7.099, -13.072], [-0.611, 4.916, -12.799], [-6.805, 4.971, -12.779], [-4.017, 6.187, -11.456], [-0.254, 0.275, -10.947], [-2.777, 2.436, -10.77], [-1.52, 6.201, -10.299], [-6.239, 6.093, -10.13], [2.072, 4.293, -9.076], [-2.08, 4.117, -8.912], [-6.294, 4.033, -8.711], [-4.115, 4.197, -7.354], [4.073, 4.184, -7.356], [-0.004, 4.16, -7.442], [-4.189, 6.277, -5.896], [0.004, 2.105, -5.922], [-4.162, 2.064, -5.932], [-2.087, 2.087, -4.428], [-2.087, 6.262, -4.428], [-6.262, 6.262, -4.428], [-2.087, 4.174, -2.952], [-6.262, 4.174, -2.952], [2.087, 4.174, -2.952], [4.174, 4.174, -1.476], [0.0, 4.174, -1.476], [-4.174, 4.174, -1.476], [0.0, 2.087, 0.0], [-4.174, 2.087, 0.0], [-4.174, 6.262, 0.0], [-2.087, 6.262, 1.476], [2.087, 2.087, 1.476], [-2.087, 2.087, 1.476], [-6.262, 4.174, 2.952], [2.087, 4.174, 2.952], [-2.087, 4.174, 2.952], [0.0, 4.174, 4.428], [-4.174, 4.174, 4.428], [0.0, 0.0, 4.428], [-4.194, 2.096, 5.958], [-4.204, 6.247, 5.906], [0.031, 2.092, 5.872], [2.062, 2.014, 7.389], [-2.019, 2.159, 7.344], [-2.163, 6.276, 7.417], [2.288, 4.149, 8.734], [-2.069, 4.199, 8.924], [-6.371, 4.164, 8.98], [0.271, 4.862, 9.969], [-4.242, 3.686, 10.336], [-4.25, 8.204, 10.593], [-1.76, 5.488, 11.813], [-4.216, 5.83, 11.986], [-1.397, 1.706, 12.02], [-0.043, 3.469, 12.168], [-5.418, 3.187, 13.476], [-3.301, 5.235, 13.767], [-1.136, 1.057, 13.824], [0.885, 3.119, 13.846], [-5.809, 5.677, 14.099], [0.562, 5.562, 14.153], [-3.729, 7.726, 14.164], [-1.58, 3.499, 14.244], [-3.924, 3.857, 14.455], [2.257, 3.871, 14.462], [-1.948, 5.883, 14.48], [0.206, 1.752, 14.558], [-3.26, 3.089, 15.882], [-1.165, 5.184, 15.886], [3.011, 3.099, 15.905], [0.948, 0.998, 15.939], [-3.589, 5.516, 16.276], [-1.471, 1.32, 16.291], [0.615, 3.416, 16.296], [-5.662, 3.424, 16.301], [0.258, 5.843, 16.603], [-5.979, 5.836, 16.615], [-3.899, 7.92, 16.618], [-1.834, 3.761, 16.619], [-3.147, 7.163, 18.027], [1.018, 5.086, 18.01], [-5.227, 5.081, 18.026], [-1.07, 2.999, 18.014], [-3.475, 3.32, 18.385], [0.704, 1.228, 18.386], [-1.39, 5.407, 18.383], [2.789, 3.318, 18.381], [-3.799, 5.732, 18.732], [0.366, 3.649, 18.723], [-5.889, 3.647, 18.732], [-1.722, 1.562, 18.723], [-3.041, 4.975, 20.134], [1.126, 2.888, 20.124], [-5.128, 2.888, 20.132], [-0.963, 0.801, 20.126], [0.8, 5.31, 20.471], [-3.379, 7.39, 20.475], [-1.288, 3.22, 20.473], [-5.465, 5.307, 20.472], [-3.694, 3.54, 20.84], [0.467, 1.453, 20.836], [-1.607, 5.628, 20.838], [2.559, 3.54, 20.838]]}, "structure_relaxed_in_r2scan": {"lattice_angstrom": [[4.174, 4.174, 0.0], [-8.349, 4.174, 0.0], [-0.788, 2.562, 38.219]], "species": ["B", "B", "B", "B", "Mg", "Mg", "Mg", "Mg", "B", "B", "B", "B", "B", "B", "B", "B", "Mg", "Mg", "Mg", "Mg", "B", "B", "P", "P", "P", "Mg", "In", "In", "In", "P", "P", "P", "In", "In", "In", "P", "P", "P", "In", "In", "In", "P", "P", "P", "In", "In", "In", "P", "P", "P", "In", "In", "In", "P", "P", "P", "In", "In", "In", "P", "P", "P", "In", "In", "In", "P", "P", "P", "In", "In", "In", "Mg", "P", "P", "P", "P", "B", "B", "B", "Mg", "Mg", "Mg", "Mg", "B", "B", "B", "B", "B", "B", "B", "B", "Mg", "Mg", "Mg", "Mg", "B", "B", "B", "B", "B", "B", "B", "B", "Mg", "Mg", "Mg", "Mg", "B", "B", "B", "B", "B", "B", "B", "B", "Mg", "Mg", "Mg", "Mg", "B", "B", "B", "B"], "cartesian_positions_angstrom": [[-2.12, 6.442, -15.903], [-0.014, 2.274, -15.926], [2.085, 4.35, -15.923], [-4.208, 4.354, -15.899], [-0.356, 4.684, -15.629], [-6.612, 4.697, -15.633], [-2.429, 2.583, -15.626], [-4.521, 6.766, -15.607], [-0.67, 0.861, -15.233], [-2.792, 5.018, -15.199], [-4.882, 2.941, -15.204], [1.4, 2.949, -15.215], [-2.054, 4.192, -13.802], [-4.084, 2.191, -13.814], [2.18, 2.279, -13.794], [0.015, 0.102, -13.785], [-2.354, 6.658, -13.5], [1.847, 4.606, -13.5], [-0.284, 2.493, -13.496], [-4.357, 4.522, -13.385], [-2.721, 2.823, -13.16], [-4.811, 7.102, -13.077], [-0.614, 4.908, -12.792], [-6.816, 4.964, -12.786], [-4.02, 6.213, -11.442], [-0.269, 0.288, -10.953], [-2.756, 2.407, -10.745], [-1.502, 6.239, -10.267], [-6.237, 6.093, -10.126], [2.073, 4.288, -9.062], [-2.062, 4.12, -8.918], [-6.28, 4.051, -8.679], [-4.092, 4.193, -7.356], [4.076, 4.174, -7.355], [0.002, 4.148, -7.436], [-4.186, 6.268, -5.887], [0.002, 2.099, -5.909], [-4.158, 2.06, -5.922], [-2.087, 2.087, -4.428], [-2.087, 6.262, -4.428], [-6.262, 6.262, -4.428], [-2.087, 4.174, -2.952], [-6.262, 4.174, -2.952], [2.087, 4.174, -2.952], [4.174, 4.174, -1.476], [0.0, 4.174, -1.476], [-4.174, 4.174, -1.476], [0.0, 2.087, 0.0], [-4.174, 2.087, 0.0], [-4.174, 6.262, 0.0], [-2.087, 6.262, 1.476], [2.087, 2.087, 1.476], [-2.087, 2.087, 1.476], [-6.262, 4.174, 2.952], [2.087, 4.174, 2.952], [-2.087, 4.174, 2.952], [0.0, 4.174, 4.428], [-4.174, 4.174, 4.428], [0.0, 0.0, 4.428], [-4.213, 2.096, 5.946], [-4.223, 6.251, 5.896], [0.015, 2.095, 5.854], [2.036, 2.023, 7.384], [-2.032, 2.159, 7.329], [-2.188, 6.284, 7.424], [2.256, 4.165, 8.704], [-2.082, 4.196, 8.896], [-6.406, 4.187, 8.97], [0.241, 4.899, 9.951], [-4.252, 3.673, 10.284], [-4.297, 8.18, 10.573], [-1.77, 5.531, 11.819], [-4.223, 5.837, 11.982], [-1.421, 1.71, 11.991], [-0.052, 3.491, 12.142], [-5.427, 3.204, 13.478], [-3.301, 5.229, 13.768], [-1.139, 1.057, 13.806], [0.875, 3.137, 13.832], [-5.821, 5.697, 14.078], [0.555, 5.566, 14.153], [-3.731, 7.731, 14.156], [-1.585, 3.513, 14.231], [-3.922, 3.861, 14.462], [2.247, 3.891, 14.465], [-1.945, 5.879, 14.479], [0.191, 1.774, 14.545], [-3.241, 3.077, 15.896], [-1.156, 5.171, 15.897], [3.023, 3.088, 15.929], [0.951, 0.994, 15.954], [-3.588, 5.518, 16.286], [-1.474, 1.328, 16.299], [0.613, 3.417, 16.306], [-5.658, 3.429, 16.302], [0.262, 5.847, 16.608], [-5.959, 5.831, 16.598], [-3.878, 7.914, 16.601], [-1.827, 3.761, 16.626], [-3.115, 7.131, 18.052], [1.043, 5.059, 18.044], [-5.194, 5.046, 18.046], [-1.048, 2.975, 18.041], [-3.448, 3.305, 18.397], [0.718, 1.222, 18.403], [-1.365, 5.386, 18.39], [2.806, 3.304, 18.401], [-3.781, 5.735, 18.74], [0.392, 3.635, 18.736], [-5.869, 3.649, 18.736], [-1.698, 1.547, 18.736], [-3.014, 4.953, 20.188], [1.171, 2.844, 20.167], [-5.1, 2.863, 20.19], [-0.919, 0.758, 20.168], [0.841, 5.275, 20.507], [-3.344, 7.368, 20.513], [-1.244, 3.185, 20.507], [-5.43, 5.278, 20.512], [-3.657, 3.524, 20.856], [0.506, 1.43, 20.872], [-1.572, 5.614, 20.855], [2.594, 3.518, 20.872]]}}, {"contact_face": "(10-10)", "contact_strains_percent": [0.2, -3.2], "area_angstrom2": 104.6, "formula": "B100In47Mg61P53", "electron_barrier_eV": 0.29, "hole_barrier_eV": 1.05, "interface_energy_J_per_m2": 1.25, "rough_electron_barriers_at_the_semiconductors_upper_and_lower_faces_from_the_field_in_its_middle_eV": [0.38, 0.2], "k_mesh": [4, 2, 1], "largest_force_eV_per_angstrom": 0.064, "relaxation_settled": true, "thickest_mixed_layer_angstrom": 1.4, "contact_atoms": 161, "contact_atoms_over_3.6_angstrom_from_the_semiconductors": 109, "structure_from_the_learned_potential": {"lattice_angstrom": [[4.174, 8.349, 0.0], [-8.349, 8.349, 0.0], [1.462, -2.342, 39.574]], "species": ["Mg", "Mg", "Mg", "Mg", "Mg", "Mg", "Mg", "Mg", "Mg", "Mg", "B", "B", "B", "B", "B", "B", "B", "B", "B", "B", "B", "B", "B", "B", "B", "B", "B", "B", "B", "B", "Mg", "Mg", "Mg", "Mg", "Mg", "Mg", "Mg", "Mg", "Mg", "Mg", "P", "P", "P", "P", "P", "P", "In", "Mg", "In", "In", "In", "In", "P", "P", "P", "P", "P", "P", "In", "In", "In", "In", "In", "In", "P", "P", "P", "P", "P", "P", "In", "In", "In", "In", "In", "In", "P", "P", "P", "P", "P", "P", "In", "In", "In", "In", "In", "In", "P", "P", "P", "P", "P", "P", "In", "In", "In", "In", "In", "In", "P", "P", "P", "P", "P", "P", "In", "In", "In", "In", "In", "In", "P", "P", "P", "P", "P", "P", "In", "In", "In", "In", "In", "In", "P", "P", "P", "P", "P", "P", "In", "In", "In", "In", "In", "In", "P", "P", "P", "P", "P", "Mg", "Mg", "Mg", "Mg", "Mg", "Mg", "Mg", "Mg", "Mg", "Mg", "B", "B", "B", "B", "B", "B", "B", "B", "B", "B", "B", "B", "B", "B", "B", "B", "B", "B", "B", "B", "Mg", "Mg", "Mg", "Mg", "Mg", "Mg", "Mg", "Mg", "Mg", "Mg", "B", "B", "B", "B", "B", "B", "B", "B", "B", "B", "B", "B", "B", "B", "B", "B", "B", "B", "B", "B", "Mg", "Mg", "Mg", "Mg", "Mg", "Mg", "Mg", "Mg", "Mg", "Mg", "B", "B", "B", "B", "B", "B", "B", "B", "B", "B", "B", "B", "B", "B", "B", "B", "B", "B", "B", "B", "Mg", "Mg", "Mg", "Mg", "Mg", "Mg", "Mg", "Mg", "Mg", "Mg", "B", "B", "B", "B", "B", "B", "B", "B", "B", "B", "B", "B", "B", "B", "B", "B", "B", "B", "B", "B"], "cartesian_positions_angstrom": [[-6.054, 7.237, -15.802], [-6.89, 10.57, -15.783], [-2.306, 4.735, -15.786], [2.702, 9.724, -15.772], [-1.044, 12.229, -15.766], [0.615, 5.552, -15.751], [-4.803, 14.746, -15.754], [-3.961, 11.423, -15.744], [-3.135, 8.07, -15.736], [-0.221, 8.888, -15.73], [-0.438, 3.462, -14.847], [-7.922, 8.485, -14.831], [-2.912, 13.504, -14.83], [-5.84, 12.674, -14.813], [-4.181, 5.985, -14.839], [-1.276, 6.803, -14.801], [1.658, 7.619, -14.782], [0.833, 10.992, -14.803], [-5.017, 9.317, -14.799], [-2.092, 10.164, -14.723], [-1.46, 13.906, -14.155], [-1.898, 3.069, -14.139], [-6.456, 8.866, -14.13], [-2.728, 6.392, -14.058], [1.042, 3.855, -14.002], [3.124, 8.067, -13.964], [0.183, 7.167, -13.952], [-4.365, 13.129, -13.958], [-3.572, 9.769, -13.948], [-0.61, 10.576, -13.949], [-5.431, 11.036, -13.163], [-0.003, 1.806, -13.156], [2.066, 5.939, -13.114], [1.236, 9.262, -13.126], [-0.943, 5.039, -13.102], [-3.235, 15.244, -13.11], [-3.723, 4.468, -13.059], [-2.463, 11.884, -13.04], [-1.729, 8.459, -13.035], [-4.628, 7.523, -13.017], [3.246, 8.235, -11.909], [0.939, 3.723, -11.946], [-4.252, 13.252, -11.891], [-0.33, 10.792, -11.851], [0.016, 7.047, -11.861], [-3.815, 9.611, -11.843], [-5.924, 6.106, -10.617], [-2.154, 6.326, -10.52], [2.023, 10.283, -10.41], [-6.07, 10.476, -10.314], [2.094, 6.343, -10.232], [-2.106, 10.355, -10.047], [-2.046, 4.17, -9.119], [-6.311, 8.272, -9.012], [-2.071, 12.573, -8.843], [-2.107, 8.189, -8.801], [-6.185, 12.556, -8.774], [2.0, 8.377, -8.684], [0.026, 0.043, -7.396], [-0.043, 4.148, -7.462], [-0.092, 8.322, -7.249], [0.102, 12.512, -7.468], [-4.25, 8.322, -7.419], [-4.127, 12.569, -7.29], [0.005, 2.11, -5.92], [-0.01, 6.186, -5.899], [0.0, 10.472, -5.906], [-4.174, 6.234, -5.941], [-4.177, 10.413, -5.924], [-4.16, 14.673, -5.891], [-6.262, 6.262, -4.428], [-6.262, 10.436, -4.428], [2.087, 6.262, -4.428], [-2.087, 2.087, -4.428], [-2.087, 6.262, -4.428], [-2.087, 10.436, -4.428], [-6.262, 8.349, -2.952], [2.087, 4.174, -2.952], [2.087, 8.349, -2.952], [-2.087, 4.174, -2.952], [-2.087, 8.349, -2.952], [-2.087, 12.524, -2.952], [0.0, 12.524, -1.476], [-4.174, 8.349, -1.476], [-4.174, 12.524, -1.476], [0.0, 0.0, -1.476], [0.0, 4.174, -1.476], [0.0, 8.349, -1.476], [-4.174, 6.262, 0.0], [-4.174, 10.436, 0.0], [-4.174, 14.611, 0.0], [0.0, 2.087, 0.0], [0.0, 6.262, 0.0], [0.0, 10.436, 0.0], [-2.087, 2.087, 1.476], [-2.087, 6.262, 1.476], [-2.087, 10.436, 1.476], [-2.087, 14.611, 1.476], [-6.262, 10.436, 1.476], [2.087, 6.262, 1.476], [-2.087, 4.174, 2.952], [-2.087, 8.349, 2.952], [-2.087, 12.524, 2.952], [-6.262, 8.349, 2.952], [2.087, 4.174, 2.952], [2.087, 8.349, 2.952], [0.0, 0.0, 4.428], [0.0, 4.174, 4.428], [0.0, 8.349, 4.428], [-4.174, 4.174, 4.428], [-4.174, 8.349, 4.428], [-4.174, 12.524, 4.428], [-0.002, 2.082, 5.885], [-0.005, 6.258, 5.919], [0.025, 10.448, 5.914], [-4.186, 6.256, 5.949], [-4.196, 10.444, 5.885], [-4.172, 14.6, 5.944], [-2.096, 14.601, 7.444], [-6.278, 10.398, 7.343], [2.067, 6.253, 7.404], [-2.05, 2.11, 7.386], [-2.079, 6.234, 7.406], [-2.105, 10.512, 7.307], [-2.013, 8.421, 8.76], [1.951, 4.11, 8.848], [2.206, 8.35, 8.87], [-6.288, 8.359, 8.914], [-2.031, 4.181, 8.962], [-2.05, 12.503, 8.954], [0.093, 8.953, 10.15], [-4.084, 8.425, 10.188], [-4.265, 12.411, 10.211], [0.086, 11.89, 10.384], [0.019, 0.437, 10.53], [0.001, 3.68, 10.542], [-4.402, 10.365, 11.961], [-5.224, 13.884, 12.095], [-3.962, 6.653, 12.103], [-0.797, 7.62, 12.13], [-2.053, 14.538, 12.136], [-1.734, 5.465, 13.115], [-6.379, 11.599, 13.151], [-0.853, 2.314, 13.177], [0.418, 9.93, 13.183], [-0.393, 12.845, 13.219], [-4.194, 15.92, 13.224], [1.212, 6.602, 13.21], [-2.492, 9.161, 13.221], [-3.238, 12.38, 13.237], [-5.563, 8.396, 13.271], [-3.613, 6.98, 14.115], [-5.173, 13.652, 14.125], [-0.654, 7.817, 14.16], [-2.262, 14.509, 14.151], [-4.398, 10.363, 14.184], [2.254, 8.698, 14.247], [-2.694, 3.541, 14.257], [0.2, 4.457, 14.249], [-1.451, 11.084, 14.265], [-7.34, 9.547, 14.277], [1.662, 4.894, 14.931], [-2.121, 7.382, 14.919], [-1.256, 4.028, 14.978], [0.819, 8.242, 14.974], [-5.876, 9.953, 14.977], [-0.446, 0.747, 15.0], [-3.742, 14.082, 14.958], [-2.923, 10.735, 14.992], [-5.019, 6.566, 14.993], [0.008, 11.508, 15.044], [-3.144, 5.298, 15.895], [2.709, 6.987, 15.907], [-0.232, 6.147, 15.908], [-3.984, 8.639, 15.909], [-1.869, 12.812, 15.922], [-4.802, 12.018, 15.914], [-6.899, 7.821, 15.928], [-1.067, 9.469, 15.941], [0.619, 2.817, 15.951], [1.869, 10.303, 15.968], [0.815, 8.22, 16.79], [1.664, 4.905, 16.765], [-5.848, 9.918, 16.789], [-2.943, 10.737, 16.792], [-2.116, 7.387, 16.743], [-1.257, 4.066, 16.808], [-0.428, 0.712, 16.817], [-3.754, 14.082, 16.755], [-5.013, 6.564, 16.765], [-0.003, 11.562, 16.823], [-0.647, 7.803, 17.644], [0.206, 4.49, 17.651], [-7.311, 9.485, 17.658], [-4.394, 10.325, 17.653], [-3.557, 6.977, 17.648], [-2.718, 3.647, 17.665], [2.28, 8.635, 17.663], [-5.222, 13.667, 17.638], [-2.3, 14.494, 17.652], [-1.476, 11.152, 17.662], [-1.68, 5.731, 18.551], [-0.84, 2.387, 18.564], [-4.181, 15.74, 18.552], [-5.433, 8.229, 18.55], [-4.599, 4.896, 18.554], [0.404, 9.892, 18.564], [1.243, 6.559, 18.551], [-6.267, 11.578, 18.553], [-3.347, 12.41, 18.55], [-2.518, 9.06, 18.55], [-0.64, 7.81, 19.431], [0.206, 4.484, 19.431], [-7.311, 9.485, 19.432], [-4.391, 10.323, 19.434], [-3.553, 6.985, 19.428], [-2.716, 3.646, 19.436], [2.284, 8.641, 19.437], [-5.225, 13.66, 19.424], [-2.303, 14.495, 19.425], [-1.471, 11.154, 19.432], [-2.092, 7.4, 20.32], [-1.256, 4.064, 20.313], [-0.428, 0.713, 20.311], [-5.849, 9.904, 20.312], [-5.014, 6.566, 20.311], [-0.006, 11.571, 20.306], [0.821, 8.223, 20.32], [1.664, 4.895, 20.316], [-3.768, 14.074, 20.312], [-2.93, 10.737, 20.312], [-3.133, 5.315, 21.184], [1.871, 10.311, 21.184], [2.703, 6.971, 21.195], [-6.896, 7.812, 21.182], [-1.886, 12.822, 21.182], [-1.051, 9.479, 21.193], [-0.214, 6.144, 21.201], [0.621, 2.806, 21.187], [-4.808, 11.988, 21.192], [-3.969, 8.651, 21.191], [-2.086, 7.404, 22.11], [-1.254, 4.068, 22.085], [-0.428, 0.711, 22.079], [-5.847, 9.906, 22.086], [-5.011, 6.568, 22.08], [-0.004, 11.567, 22.071], [0.824, 8.22, 22.108], [1.664, 4.89, 22.099], [-3.768, 14.07, 22.092], [-2.927, 10.74, 22.087], [-3.545, 6.988, 22.958], [-2.72, 3.642, 22.922], [2.287, 8.634, 22.955], [-7.314, 9.481, 22.936], [-2.304, 14.492, 22.943], [-1.458, 11.15, 22.942], [-0.63, 7.812, 23.009], [0.2, 4.481, 22.971], [-5.231, 13.644, 22.99], [-4.382, 10.329, 22.974]]}, "structure_relaxed_in_r2scan": {"lattice_angstrom": [[4.174, 8.349, 0.0], [-8.349, 8.349, 0.0], [1.469, -2.334, 39.58]], "species": ["Mg", "Mg", "Mg", "Mg", "Mg", "Mg", "Mg", "Mg", "Mg", "Mg", "B", "B", "B", "B", "B", "B", "B", "B", "B", "B", "B", "B", "B", "B", "B", "B", "B", "B", "B", "B", "Mg", "Mg", "Mg", "Mg", "Mg", "Mg", "Mg", "Mg", "Mg", "Mg", "P", "P", "P", "P", "P", "P", "In", "Mg", "In", "In", "In", "In", "P", "P", "P", "P", "P", "P", "In", "In", "In", "In", "In", "In", "P", "P", "P", "P", "P", "P", "In", "In", "In", "In", "In", "In", "P", "P", "P", "P", "P", "P", "In", "In", "In", "In", "In", "In", "P", "P", "P", "P", "P", "P", "In", "In", "In", "In", "In", "In", "P", "P", "P", "P", "P", "P", "In", "In", "In", "In", "In", "In", "P", "P", "P", "P", "P", "P", "In", "In", "In", "In", "In", "In", "P", "P", "P", "P", "P", "P", "In", "In", "In", "In", "In", "In", "P", "P", "P", "P", "P", "Mg", "Mg", "Mg", "Mg", "Mg", "Mg", "Mg", "Mg", "Mg", "Mg", "B", "B", "B", "B", "B", "B", "B", "B", "B", "B", "B", "B", "B", "B", "B", "B", "B", "B", "B", "B", "Mg", "Mg", "Mg", "Mg", "Mg", "Mg", "Mg", "Mg", "Mg", "Mg", "B", "B", "B", "B", "B", "B", "B", "B", "B", "B", "B", "B", "B", "B", "B", "B", "B", "B", "B", "B", "Mg", "Mg", "Mg", "Mg", "Mg", "Mg", "Mg", "Mg", "Mg", "Mg", "B", "B", "B", "B", "B", "B", "B", "B", "B", "B", "B", "B", "B", "B", "B", "B", "B", "B", "B", "B", "Mg", "Mg", "Mg", "Mg", "Mg", "Mg", "Mg", "Mg", "Mg", "Mg", "B", "B", "B", "B", "B", "B", "B", "B", "B", "B", "B", "B", "B", "B", "B", "B", "B", "B", "B", "B"], "cartesian_positions_angstrom": [[-6.057, 7.227, -15.806], [-6.894, 10.587, -15.789], [-2.312, 4.738, -15.784], [2.69, 9.712, -15.774], [-1.051, 12.217, -15.757], [0.611, 5.56, -15.751], [-4.814, 14.738, -15.75], [-3.967, 11.422, -15.74], [-3.137, 8.071, -15.728], [-0.226, 8.88, -15.725], [-0.426, 3.469, -14.839], [-7.94, 8.482, -14.82], [-2.926, 13.502, -14.816], [-5.849, 12.671, -14.815], [-4.183, 5.984, -14.779], [-1.272, 6.796, -14.793], [1.653, 7.616, -14.783], [0.824, 10.99, -14.782], [-5.013, 9.326, -14.781], [-2.094, 10.161, -14.724], [-1.474, 13.918, -14.167], [-1.894, 3.069, -14.164], [-6.468, 8.879, -14.176], [-2.724, 6.382, -14.045], [1.032, 3.857, -14.024], [3.126, 8.058, -13.986], [0.187, 7.168, -13.958], [-4.377, 13.12, -13.968], [-3.58, 9.777, -13.963], [-0.61, 10.563, -13.961], [-5.435, 11.054, -13.142], [-0.021, 1.806, -13.162], [2.063, 5.934, -13.095], [1.233, 9.243, -13.102], [-0.926, 5.051, -13.093], [-3.264, 15.243, -13.108], [-3.737, 4.484, -13.019], [-2.478, 11.871, -13.038], [-1.732, 8.461, -13.032], [-4.613, 7.517, -13.003], [3.262, 8.254, -11.904], [0.906, 3.686, -11.931], [-4.266, 13.248, -11.887], [-0.342, 10.803, -11.846], [0.022, 7.055, -11.844], [-3.838, 9.597, -11.837], [-5.834, 6.022, -10.656], [-2.185, 6.356, -10.542], [2.056, 10.352, -10.412], [-6.084, 10.466, -10.272], [2.091, 6.395, -10.211], [-2.108, 10.339, -10.039], [-2.055, 4.216, -9.097], [-6.297, 8.225, -9.042], [-2.086, 12.561, -8.839], [-2.1, 8.182, -8.791], [-6.195, 12.576, -8.784], [2.008, 8.424, -8.687], [0.042, 0.034, -7.411], [-0.045, 4.154, -7.459], [-0.083, 8.328, -7.252], [0.089, 12.508, -7.466], [-4.246, 8.321, -7.425], [-4.142, 12.571, -7.292], [0.006, 2.105, -5.921], [-0.008, 6.194, -5.891], [-0.002, 10.474, -5.896], [-4.176, 6.235, -5.932], [-4.18, 10.413, -5.92], [-4.163, 14.672, -5.886], [-6.262, 6.262, -4.428], [-6.262, 10.436, -4.428], [2.087, 6.262, -4.428], [-2.087, 2.087, -4.428], [-2.087, 6.262, -4.428], [-2.087, 10.436, -4.428], [-6.262, 8.349, -2.952], [2.087, 4.174, -2.952], [2.087, 8.349, -2.952], [-2.087, 4.174, -2.952], [-2.087, 8.349, -2.952], [-2.087, 12.524, -2.952], [0.0, 12.524, -1.476], [-4.174, 8.349, -1.476], [-4.174, 12.524, -1.476], [0.0, 0.0, -1.476], [0.0, 4.174, -1.476], [0.0, 8.349, -1.476], [-4.174, 6.262, 0.0], [-4.174, 10.436, 0.0], [-4.174, 14.611, 0.0], [0.0, 2.087, 0.0], [0.0, 6.262, 0.0], [0.0, 10.436, 0.0], [-2.087, 2.087, 1.476], [-2.087, 6.262, 1.476], [-2.087, 10.436, 1.476], [-2.087, 14.611, 1.476], [-6.262, 10.436, 1.476], [2.087, 6.262, 1.476], [-2.087, 4.174, 2.952], [-2.087, 8.349, 2.952], [-2.087, 12.524, 2.952], [-6.262, 8.349, 2.952], [2.087, 4.174, 2.952], [2.087, 8.349, 2.952], [0.0, 0.0, 4.428], [0.0, 4.174, 4.428], [0.0, 8.349, 4.428], [-4.174, 4.174, 4.428], [-4.174, 8.349, 4.428], [-4.174, 12.524, 4.428], [-0.003, 2.083, 5.879], [-0.01, 6.257, 5.909], [0.025, 10.445, 5.91], [-4.206, 6.256, 5.929], [-4.205, 10.442, 5.88], [-4.163, 14.596, 5.928], [-2.101, 14.594, 7.464], [-6.281, 10.388, 7.36], [2.078, 6.249, 7.392], [-2.048, 2.099, 7.406], [-2.103, 6.206, 7.39], [-2.114, 10.499, 7.312], [-2.018, 8.386, 8.727], [1.917, 4.12, 8.835], [2.251, 8.325, 8.865], [-6.302, 8.359, 8.935], [-2.11, 4.174, 8.946], [-2.054, 12.479, 8.962], [0.112, 8.899, 10.077], [-4.079, 8.406, 10.158], [-4.292, 12.399, 10.162], [0.047, 11.739, 10.397], [0.028, 0.624, 10.528], [-0.071, 3.67, 10.493], [-4.398, 10.368, 11.946], [-5.256, 13.815, 12.102], [-3.947, 6.703, 12.131], [-0.782, 7.661, 12.132], [-2.026, 14.55, 12.139], [-1.694, 5.443, 13.037], [-6.387, 11.614, 13.096], [-0.847, 2.302, 13.12], [0.435, 9.931, 13.137], [-0.36, 12.83, 13.146], [-4.213, 15.914, 13.148], [1.23, 6.633, 13.177], [-2.497, 9.163, 13.197], [-3.24, 12.386, 13.198], [-5.581, 8.432, 13.212], [-3.598, 6.996, 14.118], [-5.172, 13.646, 14.131], [-0.639, 7.833, 14.165], [-2.258, 14.51, 14.139], [-4.396, 10.359, 14.195], [2.268, 8.693, 14.231], [-2.693, 3.571, 14.247], [0.208, 4.459, 14.268], [-1.45, 11.115, 14.255], [-7.336, 9.542, 14.263], [1.675, 4.904, 14.926], [-2.11, 7.396, 14.925], [-1.247, 4.036, 14.954], [0.82, 8.244, 14.976], [-5.868, 9.952, 14.972], [-0.441, 0.743, 14.958], [-3.736, 14.086, 14.956], [-2.921, 10.74, 14.98], [-5.014, 6.573, 14.996], [0.016, 11.524, 15.004], [-3.132, 5.323, 15.88], [2.714, 6.982, 15.889], [-0.225, 6.163, 15.897], [-3.98, 8.643, 15.901], [-1.865, 12.835, 15.908], [-4.797, 12.018, 15.902], [-6.897, 7.812, 15.911], [-1.056, 9.473, 15.926], [0.622, 2.816, 15.936], [1.873, 10.305, 15.943], [0.827, 8.228, 16.797], [1.661, 4.908, 16.774], [-5.847, 9.918, 16.793], [-2.933, 10.742, 16.79], [-2.105, 7.398, 16.753], [-1.252, 4.07, 16.808], [-0.424, 0.715, 16.823], [-3.75, 14.085, 16.758], [-5.008, 6.57, 16.773], [0.005, 11.56, 16.813], [-0.646, 7.809, 17.652], [0.208, 4.492, 17.65], [-7.306, 9.486, 17.648], [-4.389, 10.329, 17.656], [-3.554, 6.984, 17.657], [-2.711, 3.651, 17.654], [2.283, 8.638, 17.651], [-5.211, 13.672, 17.64], [-2.297, 14.499, 17.661], [-1.468, 11.159, 17.656], [-1.676, 5.739, 18.551], [-0.838, 2.393, 18.562], [-4.179, 15.74, 18.552], [-5.429, 8.231, 18.549], [-4.593, 4.902, 18.549], [0.411, 9.897, 18.563], [1.245, 6.565, 18.553], [-6.265, 11.583, 18.554], [-3.341, 12.414, 18.549], [-2.513, 9.065, 18.552], [-0.632, 7.814, 19.443], [0.207, 4.485, 19.43], [-7.31, 9.489, 19.432], [-4.386, 10.326, 19.433], [-3.546, 6.99, 19.432], [-2.712, 3.647, 19.431], [2.291, 8.645, 19.438], [-5.227, 13.659, 19.426], [-2.303, 14.497, 19.429], [-1.466, 11.156, 19.428], [-2.099, 7.398, 20.332], [-1.258, 4.066, 20.32], [-0.426, 0.717, 20.304], [-5.851, 9.904, 20.312], [-5.012, 6.567, 20.314], [0.001, 11.572, 20.309], [0.824, 8.227, 20.324], [1.67, 4.896, 20.325], [-3.754, 14.078, 20.323], [-2.923, 10.741, 20.316], [-3.13, 5.321, 21.179], [1.875, 10.313, 21.18], [2.704, 6.971, 21.192], [-6.894, 7.82, 21.179], [-1.882, 12.82, 21.179], [-1.049, 9.482, 21.194], [-0.212, 6.146, 21.204], [0.622, 2.817, 21.184], [-4.805, 11.993, 21.194], [-3.965, 8.665, 21.187], [-2.079, 7.404, 22.127], [-1.254, 4.071, 22.103], [-0.425, 0.716, 22.086], [-5.843, 9.91, 22.096], [-5.009, 6.57, 22.087], [-0.002, 11.565, 22.088], [0.827, 8.221, 22.12], [1.665, 4.894, 22.099], [-3.77, 14.072, 22.107], [-2.926, 10.741, 22.093], [-3.557, 6.987, 22.939], [-2.723, 3.641, 22.913], [2.297, 8.64, 22.939], [-7.324, 9.49, 22.92], [-2.288, 14.5, 22.928], [-1.455, 11.152, 22.938], [-0.628, 7.815, 23.012], [0.203, 4.484, 22.973], [-5.229, 13.649, 22.995], [-4.382, 10.333, 22.975]]}}, {"contact_face": "(10-11)", "contact_strains_percent": [2.0, -5.2], "area_angstrom2": 104.6, "formula": "B95In48Mg50P56", "electron_barrier_eV": 0.24, "hole_barrier_eV": 1.1, "interface_energy_J_per_m2": 1.16, "k_mesh": [4, 2, 1], "largest_force_eV_per_angstrom": 0.063, "relaxation_settled": true, "thickest_mixed_layer_angstrom": 1.1, "contact_atoms": 145, "contact_atoms_over_3.6_angstrom_from_the_semiconductors": 93, "structure_from_the_learned_potential": {"lattice_angstrom": [[8.349, 0.0, 0.0], [0.0, 12.523, 0.0], [2.985, -0.367, 38.506]], "species": ["B", "B", "B", "B", "B", "B", "B", "B", "Mg", "Mg", "Mg", "Mg", "Mg", "Mg", "Mg", "Mg", "B", "B", "B", "B", "B", "B", "B", "B", "B", "B", "B", "B", "B", "B", "B", "B", "Mg", "Mg", "Mg", "Mg", "Mg", "Mg", "Mg", "Mg", "B", "B", "B", "B", "B", "B", "B", "P", "P", "P", "P", "P", "P", "P", "P", "In", "In", "In", "In", "In", "In", "P", "P", "P", "P", "P", "P", "In", "In", "In", "In", "In", "In", "P", "P", "P", "P", "P", "P", "In", "In", "In", "In", "In", "In", "P", "P", "P", "P", "P", "P", "In", "In", "In", "In", "In", "In", "P", "P", "P", "P", "P", "P", "In", "In", "In", "In", "In", "In", "P", "P", "P", "P", "P", "P", "In", "In", "In", "In", "In", "In", "P", "P", "P", "P", "P", "P", "In", "In", "In", "In", "In", "In", "P", "P", "P", "P", "P", "P", "In", "In", "In", "In", "Mg", "In", "In", "Mg", "P", "P", "P", "P", "P", "P", "B", "B", "B", "B", "B", "B", "B", "B", "Mg", "Mg", "Mg", "Mg", "Mg", "Mg", "Mg", "Mg", "B", "B", "B", "B", "B", "B", "B", "B", "B", "B", "B", "B", "B", "B", "B", "B", "Mg", "Mg", "Mg", "Mg", "Mg", "Mg", "Mg", "Mg", "B", "B", "B", "B", "B", "B", "B", "B", "B", "B", "B", "B", "B", "B", "B", "B", "Mg", "Mg", "Mg", "Mg", "Mg", "Mg", "Mg", "Mg", "B", "B", "B", "B", "B", "B", "B", "B", "B", "B", "B", "B", "B", "B", "B", "B", "Mg", "Mg", "Mg", "Mg", "Mg", "Mg", "Mg", "Mg", "B", "B", "B", "B", "B", "B", "B", "B"], "cartesian_positions_angstrom": [[2.521, 0.101, -16.492], [2.539, 9.479, -16.468], [6.697, 11.069, -16.463], [6.692, 1.679, -16.455], [6.691, 7.937, -16.443], [6.69, 4.794, -16.426], [2.518, 3.244, -16.419], [2.528, 6.349, -16.399], [0.191, 0.101, -16.144], [4.358, 11.074, -16.149], [0.192, 9.496, -16.132], [4.357, 1.681, -16.12], [4.364, 7.927, -16.103], [0.188, 6.351, -16.084], [0.18, 3.235, -16.079], [4.35, 4.792, -16.073], [2.015, 1.673, -15.775], [2.008, 11.046, -15.782], [6.184, 0.11, -15.772], [2.022, 7.914, -15.748], [6.183, 6.373, -15.713], [6.182, 9.512, -15.723], [6.166, 3.234, -15.708], [1.995, 4.781, -15.64], [1.042, 1.643, -14.349], [5.184, 0.125, -14.347], [1.025, 11.036, -14.33], [1.038, 7.923, -14.316], [5.224, 6.302, -14.28], [5.22, 9.604, -14.271], [5.181, 3.221, -14.2], [0.988, 4.771, -14.094], [2.849, 0.103, -14.088], [7.058, 7.954, -14.057], [7.025, 1.63, -14.035], [2.842, 9.522, -14.045], [7.027, 4.762, -13.972], [7.05, 11.114, -13.987], [2.856, 3.216, -13.919], [2.842, 6.333, -13.9], [0.62, 0.083, -13.694], [0.596, 9.481, -13.657], [4.758, 11.132, -13.641], [4.752, 1.631, -13.606], [0.561, 6.418, -13.547], [4.764, 4.82, -13.547], [0.574, 3.115, -13.53], [4.732, 7.968, -13.232], [8.239, 0.177, -11.971], [8.334, 9.251, -11.82], [4.152, 11.422, -11.8], [4.163, 1.225, -11.758], [8.327, 2.383, -11.738], [8.296, 6.921, -11.728], [4.09, 4.86, -11.704], [5.993, 6.264, -10.496], [2.177, 6.221, -10.447], [1.97, 10.52, -10.434], [6.257, 10.467, -10.431], [2.122, 2.115, -10.26], [6.159, 2.158, -10.242], [6.168, 8.343, -8.952], [2.179, 8.361, -8.964], [6.323, 12.514, -8.837], [2.064, 12.514, -8.814], [2.065, 4.213, -8.816], [6.257, 4.259, -8.82], [4.2, 12.51, -7.385], [4.167, 4.204, -7.356], [4.163, 8.367, -7.366], [0.001, 12.499, -7.313], [-0.019, 4.172, -7.344], [0.004, 8.317, -7.518], [4.175, 2.088, -5.922], [4.173, 6.282, -5.895], [4.178, 10.444, -5.901], [0.001, 2.08, -5.89], [0.001, 6.289, -5.935], [0.001, 10.365, -5.938], [6.262, 10.436, -4.428], [6.262, 2.087, -4.428], [6.262, 6.262, -4.428], [2.087, 10.436, -4.428], [2.087, 2.087, -4.428], [2.087, 6.262, -4.428], [6.262, 0.0, -2.952], [6.262, 4.174, -2.952], [6.262, 8.349, -2.952], [2.087, 0.0, -2.952], [2.087, 4.174, -2.952], [2.087, 8.349, -2.952], [0.0, 8.349, -1.476], [0.0, 12.524, -1.476], [0.0, 4.174, -1.476], [4.174, 8.349, -1.476], [4.174, 12.524, -1.476], [4.174, 4.174, -1.476], [0.0, 10.436, 0.0], [0.0, 2.087, 0.0], [0.0, 6.262, 0.0], [4.174, 10.436, 0.0], [4.174, 2.087, 0.0], [4.174, 6.262, 0.0], [2.087, 6.262, 1.476], [2.087, 10.436, 1.476], [2.087, 2.087, 1.476], [6.262, 6.262, 1.476], [6.262, 10.436, 1.476], [6.262, 2.087, 1.476], [2.087, 8.349, 2.952], [2.087, 0.0, 2.952], [2.087, 4.174, 2.952], [6.262, 8.349, 2.952], [6.262, 0.0, 2.952], [6.262, 4.174, 2.952], [4.174, 4.174, 4.428], [4.174, 8.349, 4.428], [4.174, 12.524, 4.428], [0.0, 4.174, 4.428], [0.0, 8.349, 4.428], [0.0, 0.0, 4.428], [4.211, 6.247, 5.917], [4.154, 10.44, 5.864], [4.169, 2.112, 5.949], [0.034, 6.249, 5.869], [-0.006, 10.447, 5.93], [-0.021, 2.074, 5.95], [6.247, 2.057, 7.468], [6.332, 6.187, 7.362], [6.203, 10.55, 7.344], [2.071, 2.154, 7.438], [2.098, 6.168, 7.337], [2.116, 10.414, 7.374], [6.328, 8.381, 8.646], [2.253, 12.506, 8.862], [2.145, 8.268, 8.835], [6.382, 4.166, 8.93], [5.947, 12.51, 8.972], [1.855, 4.23, 9.001], [8.31, 0.086, 9.791], [4.149, 3.995, 10.075], [-0.03, 8.75, 10.165], [4.383, 8.175, 10.201], [1.91, 6.14, 10.815], [7.46, 4.223, 11.329], [2.905, 12.332, 11.397], [6.082, 12.406, 11.684], [4.266, 6.044, 11.703], [0.03, 10.758, 11.708], [8.254, 1.722, 11.764], [8.104, 6.9, 11.79], [4.138, 2.208, 11.831], [4.104, 9.954, 11.85], [7.338, 10.681, 13.39], [3.195, 6.036, 13.399], [7.328, 1.337, 13.452], [3.21, 2.8, 13.472], [3.21, 9.268, 13.476], [7.374, 7.468, 13.513], [7.341, 4.409, 13.686], [3.146, 12.292, 13.764], [5.091, 4.4, 13.772], [0.926, 9.13, 13.754], [5.096, 7.604, 13.775], [0.89, 12.309, 13.819], [0.931, 2.901, 13.865], [0.926, 5.966, 13.919], [5.091, 10.722, 14.025], [5.075, 1.312, 14.055], [2.769, 4.425, 14.061], [2.771, 7.622, 14.07], [6.897, 12.264, 14.091], [6.942, 9.09, 14.093], [6.92, 2.867, 14.254], [6.917, 5.958, 14.266], [2.742, 1.317, 14.286], [2.733, 10.74, 14.286], [1.766, 7.592, 15.574], [5.95, 9.109, 15.603], [1.781, 4.44, 15.612], [5.947, 12.259, 15.669], [5.909, 5.988, 15.671], [1.721, 10.712, 15.677], [1.727, 1.316, 15.688], [5.923, 2.871, 15.695], [3.589, 6.013, 15.971], [7.759, 10.685, 15.995], [7.764, 7.565, 15.994], [3.58, 9.129, 15.999], [3.578, 2.89, 16.031], [7.753, 1.314, 16.035], [7.759, 4.434, 16.051], [3.571, 12.268, 16.099], [1.27, 6.005, 16.325], [5.417, 7.561, 16.34], [1.236, 9.129, 16.334], [1.245, 2.891, 16.361], [5.443, 10.69, 16.368], [5.405, 4.432, 16.376], [1.211, 12.271, 16.374], [5.429, 1.292, 16.402], [4.392, 4.438, 17.796], [0.23, 2.884, 17.794], [4.397, 7.566, 17.771], [0.24, 6.006, 17.77], [4.41, 10.687, 17.786], [0.225, 9.124, 17.767], [4.402, 1.304, 17.811], [0.213, 12.266, 17.791], [2.057, 7.566, 18.128], [6.227, 6.001, 18.152], [2.048, 10.693, 18.147], [6.233, 9.12, 18.134], [2.049, 1.313, 18.161], [6.233, 12.26, 18.157], [2.059, 4.444, 18.149], [6.228, 2.878, 18.168], [3.881, 6.0, 18.5], [8.065, 4.442, 18.503], [3.883, 9.125, 18.49], [8.062, 7.557, 18.487], [3.884, 12.257, 18.509], [8.057, 10.69, 18.488], [3.882, 2.871, 18.515], [8.057, 1.315, 18.506], [2.864, 6.002, 19.929], [7.043, 4.44, 19.934], [2.864, 9.126, 19.912], [7.043, 7.554, 19.918], [2.862, 12.261, 19.917], [7.042, 10.688, 19.903], [2.864, 2.874, 19.932], [7.039, 1.313, 19.922], [0.524, 9.127, 20.26], [4.701, 7.555, 20.272], [0.522, 12.265, 20.262], [4.7, 10.688, 20.256], [0.521, 2.877, 20.284], [4.698, 1.311, 20.273], [0.524, 5.999, 20.277], [4.695, 4.437, 20.299], [2.345, 7.564, 20.636], [6.523, 5.985, 20.655], [2.347, 10.692, 20.623], [6.53, 9.118, 20.615], [2.346, 1.311, 20.634], [6.523, 12.26, 20.611], [2.346, 4.433, 20.652], [6.522, 2.881, 20.649]]}, "structure_relaxed_in_r2scan": {"lattice_angstrom": [[8.349, 0.0, 0.0], [0.0, 12.523, 0.0], [2.997, -0.384, 38.59]], "species": ["B", "B", "B", "B", "B", "B", "B", "B", "Mg", "Mg", "Mg", "Mg", "Mg", "Mg", "Mg", "Mg", "B", "B", "B", "B", "B", "B", "B", "B", "B", "B", "B", "B", "B", "B", "B", "B", "Mg", "Mg", "Mg", "Mg", "Mg", "Mg", "Mg", "Mg", "B", "B", "B", "B", "B", "B", "B", "P", "P", "P", "P", "P", "P", "P", "P", "In", "In", "In", "In", "In", "In", "P", "P", "P", "P", "P", "P", "In", "In", "In", "In", "In", "In", "P", "P", "P", "P", "P", "P", "In", "In", "In", "In", "In", "In", "P", "P", "P", "P", "P", "P", "In", "In", "In", "In", "In", "In", "P", "P", "P", "P", "P", "P", "In", "In", "In", "In", "In", "In", "P", "P", "P", "P", "P", "P", "In", "In", "In", "In", "In", "In", "P", "P", "P", "P", "P", "P", "In", "In", "In", "In", "In", "In", "P", "P", "P", "P", "P", "P", "In", "In", "In", "In", "Mg", "In", "In", "Mg", "P", "P", "P", "P", "P", "P", "B", "B", "B", "B", "B", "B", "B", "B", "Mg", "Mg", "Mg", "Mg", "Mg", "Mg", "Mg", "Mg", "B", "B", "B", "B", "B", "B", "B", "B", "B", "B", "B", "B", "B", "B", "B", "B", "Mg", "Mg", "Mg", "Mg", "Mg", "Mg", "Mg", "Mg", "B", "B", "B", "B", "B", "B", "B", "B", "B", "B", "B", "B", "B", "B", "B", "B", "Mg", "Mg", "Mg", "Mg", "Mg", "Mg", "Mg", "Mg", "B", "B", "B", "B", "B", "B", "B", "B", "B", "B", "B", "B", "B", "B", "B", "B", "Mg", "Mg", "Mg", "Mg", "Mg", "Mg", "Mg", "Mg", "B", "B", "B", "B", "B", "B", "B", "B"], "cartesian_positions_angstrom": [[2.539, 0.111, -16.506], [2.561, 9.495, -16.49], [6.717, 11.087, -16.481], [6.716, 1.695, -16.473], [6.707, 7.955, -16.472], [6.702, 4.813, -16.449], [2.545, 3.256, -16.443], [2.555, 6.367, -16.433], [0.203, 0.117, -16.17], [4.366, 11.083, -16.173], [0.201, 9.509, -16.16], [4.367, 1.692, -16.142], [4.375, 7.944, -16.146], [0.196, 6.37, -16.117], [0.194, 3.252, -16.117], [4.362, 4.806, -16.101], [2.035, 1.689, -15.785], [2.019, 11.065, -15.793], [6.207, 0.123, -15.789], [2.041, 7.938, -15.767], [6.197, 6.389, -15.733], [6.206, 9.528, -15.742], [6.193, 3.249, -15.724], [2.011, 4.799, -15.679], [1.055, 1.664, -14.36], [5.201, 0.137, -14.356], [1.03, 11.051, -14.338], [1.049, 7.94, -14.336], [5.245, 6.324, -14.278], [5.233, 9.618, -14.283], [5.198, 3.239, -14.212], [1.007, 4.793, -14.137], [2.864, 0.111, -14.084], [7.064, 7.962, -14.07], [7.032, 1.66, -14.03], [2.852, 9.537, -14.032], [7.048, 4.786, -13.965], [7.059, 11.111, -13.969], [2.876, 3.239, -13.899], [2.853, 6.351, -13.894], [0.623, 0.105, -13.69], [0.599, 9.493, -13.66], [4.772, 11.141, -13.645], [4.766, 1.643, -13.601], [0.574, 6.435, -13.569], [4.783, 4.839, -13.551], [0.594, 3.141, -13.546], [4.743, 7.984, -13.216], [8.244, 0.22, -11.978], [8.338, 9.255, -11.823], [4.173, 11.414, -11.8], [4.164, 1.226, -11.756], [8.311, 2.448, -11.74], [8.296, 6.909, -11.75], [4.058, 4.85, -11.709], [5.979, 6.259, -10.516], [2.166, 6.189, -10.44], [2.028, 10.47, -10.424], [6.283, 10.46, -10.429], [2.129, 2.094, -10.28], [6.169, 2.136, -10.223], [6.164, 8.334, -8.944], [2.19, 8.328, -8.954], [6.315, 12.498, -8.821], [2.038, 12.494, -8.822], [2.052, 4.182, -8.811], [6.23, 4.255, -8.826], [4.183, 12.499, -7.395], [4.156, 4.195, -7.354], [4.178, 8.356, -7.357], [0.001, 12.492, -7.302], [-0.037, 4.16, -7.352], [0.002, 8.308, -7.526], [4.172, 2.077, -5.915], [4.169, 6.274, -5.882], [4.172, 10.438, -5.892], [-0.003, 2.079, -5.878], [-0.001, 6.282, -5.929], [0.0, 10.354, -5.925], [6.262, 10.436, -4.428], [6.262, 2.087, -4.428], [6.262, 6.262, -4.428], [2.087, 10.436, -4.428], [2.087, 2.087, -4.428], [2.087, 6.262, -4.428], [6.262, 0.0, -2.952], [6.262, 4.174, -2.952], [6.262, 8.349, -2.952], [2.087, 0.0, -2.952], [2.087, 4.174, -2.952], [2.087, 8.349, -2.952], [0.0, 8.349, -1.476], [0.0, 12.524, -1.476], [0.0, 4.174, -1.476], [4.174, 8.349, -1.476], [4.174, 12.524, -1.476], [4.174, 4.174, -1.476], [0.0, 10.436, 0.0], [0.0, 2.087, 0.0], [0.0, 6.262, 0.0], [4.174, 10.436, 0.0], [4.174, 2.087, 0.0], [4.174, 6.262, 0.0], [2.087, 6.262, 1.476], [2.087, 10.436, 1.476], [2.087, 2.087, 1.476], [6.262, 6.262, 1.476], [6.262, 10.436, 1.476], [6.262, 2.087, 1.476], [2.087, 8.349, 2.952], [2.087, 0.0, 2.952], [2.087, 4.174, 2.952], [6.262, 8.349, 2.952], [6.262, 0.0, 2.952], [6.262, 4.174, 2.952], [4.174, 4.174, 4.428], [4.174, 8.349, 4.428], [4.174, 12.524, 4.428], [0.0, 4.174, 4.428], [0.0, 8.349, 4.428], [0.0, 0.0, 4.428], [4.212, 6.25, 5.91], [4.16, 10.441, 5.853], [4.16, 2.112, 5.937], [0.031, 6.251, 5.861], [-0.008, 10.448, 5.92], [-0.028, 2.077, 5.939], [6.234, 2.067, 7.463], [6.333, 6.192, 7.357], [6.203, 10.55, 7.347], [2.062, 2.166, 7.43], [2.098, 6.166, 7.338], [2.118, 10.425, 7.355], [6.351, 8.382, 8.644], [2.274, 12.515, 8.838], [2.173, 8.284, 8.812], [6.383, 4.175, 8.925], [5.939, 12.515, 8.965], [1.826, 4.232, 9.006], [8.32, 0.112, 9.759], [4.137, 3.995, 10.056], [0.009, 8.745, 10.147], [4.4, 8.186, 10.192], [1.906, 6.166, 10.797], [7.434, 4.244, 11.337], [2.831, 12.337, 11.401], [6.112, 12.397, 11.649], [4.25, 6.047, 11.685], [0.001, 10.761, 11.679], [8.257, 1.733, 11.759], [8.084, 6.9, 11.771], [4.079, 2.203, 11.823], [4.023, 9.951, 11.848], [7.319, 10.674, 13.376], [3.169, 6.031, 13.382], [7.315, 1.329, 13.443], [3.19, 2.802, 13.471], [3.181, 9.26, 13.481], [7.358, 7.463, 13.504], [7.303, 4.401, 13.693], [3.095, 12.289, 13.792], [5.063, 4.409, 13.755], [0.901, 9.116, 13.728], [5.083, 7.586, 13.756], [0.853, 12.291, 13.821], [0.916, 2.903, 13.842], [0.914, 5.968, 13.901], [5.083, 10.704, 14.005], [5.068, 1.312, 14.026], [2.747, 4.433, 14.063], [2.751, 7.611, 14.08], [6.864, 12.256, 14.078], [6.928, 9.087, 14.091], [6.925, 2.852, 14.248], [6.922, 5.955, 14.262], [2.752, 1.325, 14.282], [2.739, 10.729, 14.288], [1.767, 7.588, 15.587], [5.939, 9.103, 15.615], [1.779, 4.433, 15.622], [5.934, 12.261, 15.668], [5.896, 5.976, 15.686], [1.703, 10.726, 15.689], [1.718, 1.292, 15.697], [5.909, 2.877, 15.7], [3.585, 6.005, 15.979], [7.75, 10.682, 16.0], [7.767, 7.555, 16.006], [3.581, 9.124, 16.021], [3.578, 2.882, 16.05], [7.751, 1.308, 16.043], [7.759, 4.434, 16.06], [3.572, 12.26, 16.12], [1.269, 6.003, 16.341], [5.414, 7.56, 16.334], [1.232, 9.128, 16.335], [1.245, 2.898, 16.354], [5.44, 10.688, 16.372], [5.395, 4.424, 16.381], [1.196, 12.273, 16.383], [5.425, 1.277, 16.388], [4.394, 4.438, 17.823], [0.234, 2.868, 17.801], [4.401, 7.559, 17.797], [0.245, 5.999, 17.78], [4.407, 10.691, 17.807], [0.233, 9.131, 17.779], [4.402, 1.312, 17.829], [0.216, 12.263, 17.814], [2.065, 7.557, 18.158], [6.241, 5.998, 18.183], [2.057, 10.689, 18.183], [6.244, 9.123, 18.163], [2.056, 1.313, 18.198], [6.243, 12.257, 18.187], [2.065, 4.444, 18.181], [6.239, 2.872, 18.199], [3.902, 5.997, 18.534], [8.068, 4.447, 18.518], [3.898, 9.127, 18.509], [8.065, 7.556, 18.506], [3.899, 12.25, 18.525], [8.066, 10.693, 18.523], [3.896, 2.862, 18.538], [8.062, 1.318, 18.534], [2.886, 6.003, 19.975], [7.065, 4.428, 19.96], [2.887, 9.127, 19.957], [7.067, 7.556, 19.95], [2.874, 12.268, 19.96], [7.072, 10.684, 19.948], [2.887, 2.876, 19.98], [7.066, 1.307, 19.968], [0.546, 9.122, 20.303], [4.718, 7.557, 20.314], [0.535, 12.263, 20.312], [4.726, 10.688, 20.305], [0.544, 2.88, 20.327], [4.723, 1.308, 20.319], [0.547, 5.996, 20.321], [4.712, 4.434, 20.342], [2.372, 7.563, 20.684], [6.55, 5.988, 20.702], [2.379, 10.69, 20.671], [6.557, 9.121, 20.671], [2.379, 1.307, 20.686], [6.544, 12.26, 20.67], [2.368, 4.431, 20.699], [6.55, 2.885, 20.7]]}}], "notes_on_the_results": {"notes": ["in cells 1, 2, 3 and 4 the two interfaces together are rich in the semiconductor's anions, as the search could choose among a face's endings and add atoms; a real contact with fewer to draw on could have another barrier", "at electron barriers under 0.09 eV the Fermi level is inside r²SCAN's own conduction band, whose electrons may hold the barrier up", "in 1 of its 4 cells the two crystals have mixed, so the interface isn't abrupt: the barrier there is that of the mixed layer found, and not of the contact's own crystal and face, and the interface energy includes the heat of that reaction, as far as this thin cell and short search let it go", "the search could add or remove atoms at the chemical potentials given, as if from a reservoir, and the interface energy includes what that gained; had the two crystals been their only source, with pure elements left over, the same cells would give 1.31 J/m², or less if those elements reacted in turn"]}, "run_times": ["structure search with the learned potential PET-MAD, 8 runs (123 to 272 atoms): 617 to 1,755 s each on 16 vCPUs (AMD EPYC).", "r²SCAN relaxation in our DFT code, 4 runs (123 to 261 atoms): 77 to 715 s each on 16 vCPUs (AMD EPYC, Intel Xeon).", "r²SCAN single point in our DFT code (260 atoms): 967 s on 16 vCPUs (AMD EPYC).", "r²SCAN single point in our DFT code, 3 runs (123 to 261 atoms): 114 to 453 s each on 16 vCPUs (AMD EPYC, Intel Xeon)."]}